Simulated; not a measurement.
{"formula": "BaCa2Si3O9", "space_group": "P-1", "property": "point defect", "of": {"defect": "K on Ba's site"}, "method": {"name": "HSE06 supercell at one k-point, with the atoms held where r²SCAN left them after a search in PBEsol, and corrected for its size", "program": "VASP 6.6.1, with our DFT code for the band gap and the permittivities, and pydefect 0.10.1 for the correction", "known_error": "Only two deep acceptors' levels were checked, which were 0.06 and 0.13 eV deeper than measured; it binds localised holes less deeply than our study in r²SCAN, by up to 2 eV in the widest gaps."}, "notes": ["Charges from +1 to −1 were calculated, in a supercell of 90 atoms whose images lie 10.5 Å apart. There, at one mean-value k-point, away from Γ, VASP relaxed nine defect structures with PBEsol, and then, with r²SCAN, the best at each charge that the defect held. A relaxation stops, often at its first step in the second functional, once it is predicted to gain under 4 meV more in the first or 8 meV in the second, and that gain is counted. One that runs out of steps may have up to 50 meV left. The size correction (after Kumagai and Oba) uses a static permittivity of 8.8 to 12.1 by axis.", "This K has no valence electron left to give once the defect's charge is −1, so at +1 the further holes are on the host's atoms. Only the nearest neighbours are listed, so longer bonds may be left out.", "The remaining notes are on the crystal's structure and ground state.", "The gap in r²SCAN is typically 20 to 30% too narrow, by our tests."], "caution": "Some of these results are doubtful; see the notes after them.", "structure": {"cell": {"a": 6.693, "b": 6.759, "c": 9.622, "alpha": 88.28, "beta": 69.79, "gamma": 77.73}, "sites": [["Ba", "2i", 0.1691, 0.4515, 0.1514], ["Ca", "2i", 0.2261, 0.9379, 0.8277], ["Ca", "2i", 0.2749, 0.2208, 0.4891], ["Si", "2i", 0.2306, 0.7351, 0.4809], ["Si", "2i", 0.2917, 0.9413, 0.1951], ["Si", "2i", 0.3766, 0.4036, 0.7764], ["O", "2i", 0.0385, 0.6407, 0.5866], ["O", "2i", 0.138, 0.8618, 0.3548], ["O", "2i", 0.1534, 0.0087, 0.0892], ["O", "2i", 0.2275, 0.601, 0.8755], ["O", "2i", 0.2337, 0.2669, 0.7366], ["O", "2i", 0.337, 0.8729, 0.5557], ["O", "2i", 0.4001, 0.1134, 0.2328], ["O", "2i", 0.4252, 0.5454, 0.3722], ["O", "2i", 0.4826, 0.7298, 0.1242]], "relaxed_in": "r²SCAN", "starting_structure": "a measured one from the Crystallography Open Database"}, "values": {"host_band_gap_eV": 6.51, "stable_charges": [1, 0, -1], "further_charges_may_be_stable": true, "transition_levels": [{"charges": "+1/0", "above_valence_band_eV": 0.49, "below_conduction_band_eV": 6.02}, {"charges": "0/-1", "above_valence_band_eV": 0.93, "below_conduction_band_eV": 5.58}]}, "ground_state": {"method": "r²SCAN", "program": "our DFT code", "energy_above_hull_meV_per_atom": 0, "magnetic_order": "none"}, "notes_on_the_results": {"notes": ["VASP then ran HSE06 on three of the defect's structures and on the perfect cell, with the atoms held. Those are the states that were stable in r²SCAN or might become so, and the hybrid hasn't tested any other charge. The valence-band top is the perfect cell's highest level, moved by r²SCAN's step from its k-point to the true top, and the gap of 6.5 eV is HSE06's by our DFT code.", "As the Fermi level rises through the gap, the defect's charge goes from +1 to 0, then −1. (+1/0) lies 0.49 eV above the valence-band top and 6.02 eV below the conduction-band bottom. (0/−1) lies 0.93 eV above the valence-band top and 5.58 eV below the conduction-band bottom.", "Counting from the valence-band top, the study from r²SCAN's energies, in the same gap, has (0/−1) at 1.67 eV. That study's energy at a charge of 0 isn't plain r²SCAN's, whose self-interaction tends to spread a carrier. The trapped hole's energy is taken from its orbital, as calculated in the same structure without that carrier.", "At a charge of −1, it has 8 O at 2.61 to 3.25 Å, where Ba had 8 O at 2.55 to 3.10 Å. At a charge of 0, with one unpaired electron and 86% of the atoms' spin on two O, it has 8 O at 2.68 to 3.25 Å, where Ba had 8 O at 2.55 to 3.10 Å. At a charge of +1, it has 10 O at 2.68 to 3.27 Å and 1 Si at 3.26 Å, where Ba had 10 O at 2.55 to 3.37 Å and 1 Si at 3.39 Å, and two O have formed a bond of 1.54 Å.", "At a charge of +1, HSE06 leaves a force of 1.2 eV/Å, net of any in the perfect cell, on an atom, so that state might gain up to some tenths of an eV by relaxing. With self-interaction taken out, the study in r²SCAN traps a hole 1.67 eV from the valence-band top, at a charge of 0. Methods can differ by half an eV or more on such a carrier, even on one structure.", "No starting structure put a second hole into the first one's distortion, so a state with two may lie lower than any here, which would deepen its level or add one.", "In the study in r²SCAN, the last hole at a charge of +1 is bound hardly more deeply, if at all, than one that traps itself in the perfect crystal, which gains 1.13 eV with its self-interaction avoided. So it may belong or pass to the host, and that charge may not be stable. HSE06 often makes so wide a gap too narrow, by a few tenths of an eV or, in the widest, by over 2 eV, so levels may lie further from one edge or both than is given, and one just inside the true gap may be missed."]}, "run_times": {"this_property": ["Our DFT code, r²SCAN single point (30 atoms, 24 k-points): 13 s on 4 vCPUs (AMD EPYC).", "Our DFT code, HSE06 single point with band energies (30 atoms, 18 k-points, bands at 3 k-points): 3.0 min on 16 vCPUs (AMD EPYC).", "Our DFT code, r²SCAN single point with band energies (30 atoms, 60 k-points, bands at 4 k-points): 13 s on 16 vCPUs (AMD EPYC).", "Our DFT code, r²SCAN DFPT Γ-point phonons, permittivity and Born charges with their ground state (30 atoms, 24 k-points, further k-points of its own for the field's response): 80 s on 16 vCPUs (AMD EPYC).", "pydefect, finite-size charge corrections, 19 runs: 2 to 4 s each on 4 vCPUs (AMD EPYC), summing to 47 s.", "Its runs, timed or not, include those on the perfect crystal, and the semilocal search for the defect's structures."]}}